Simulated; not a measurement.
{"formula": "K4La3YTe8", "space_group": "R-3m", "property": "relaxed structure and formation energy", "method": {"name": "r²SCAN+rVV10", "program": "dft"}, "notes": ["A learned potential took the relaxation's first steps, and DFT finished it. No distortion of lower symmetry was looked for, except any that an order of spins or orbitals brings, so the crystal may be unstable against one.", "The values with spin–orbit coupling rest on a further run, with no atom moved. All the others leave it out.", "The hull is built from a list of measured and predicted phases of these elements, in the same method. Most of those were relaxed by a learned potential and then loosely by DFT, which in a few left the potential's cell as it was.", "In our tests the cohesive energies of 22 transition metals missed by 0.4 eV per atom on average, and a compound carries its elements' errors in proportion.", "A label such as K1 counts that element's sites, in the structure's order.", "The formation energy is relative to bcc K, double hcp La, hcp Y (ferromagnetic in r²SCAN+rVV10, unlike the real metal; the moments lower that metal by about 40 meV per Y atom) and trigonal Te.", "Our list of phases has no other structure of this formula, so none was compared.", "The gap in r²SCAN+rVV10 is typically 20 to 30% too narrow, by our tests.", "With spin–orbit coupling a gap in r²SCAN+rVV10 is usually too narrow, so it needn't be nearer the real one than the gap without."], "caution": "Some of these results are doubtful; see the notes after them.", "values": {"formation_energy_eV_per_atom": -1.72, "energy_above_hull_meV_per_atom": 5, "cohesive_energy_eV_per_atom": 4.27, "band_gap_eV": 1.79, "density_g_per_cm3": 4.65, "volume_Å3_per_atom": 37.55, "magnetic_order": "none", "formation_energy_with_spin_orbit_eV_per_atom": -1.714, "band_gap_with_spin_orbit_eV": 1.53, "dimensions_of_bonding": 3, "is_polar": false, "nearest_neighbours_Å": {"Y–Te": 3.13, "La–Te": 3.22, "K–Te": 3.49}, "neighbours": {"K1": "6 Te at 3.58 Å [KTe₆ octahedron, angles 84 to 96°]", "K2": "6 Te at 3.49 Å [KTe₆ octahedron, angles 80 to 100°]", "La": "6 Te (2 at 3.22 and 4 at 3.23 Å) [LaTe₆ octahedron, angles 85 to 95°]", "Y": "6 Te at 3.13 Å [YTe₆ octahedron]", "Te1": "3 La at 3.22 Å and 3 K at 3.49 Å", "Te2": "1 Y at 3.13 Å, 2 La at 3.23 Å and 3 K (2 at 3.49 and 1 at 3.58 Å)"}, "lowest_mixture_of_other_formulas": [{"formula": "KLaTe2", "space_group": "R-3m", "share_of_atoms": 0.75, "formation_energy_eV_per_atom": -1.745, "structure_is_from": "the Materials Project"}, {"formula": "KYTe2", "space_group": "R-3m", "share_of_atoms": 0.25, "formation_energy_eV_per_atom": -1.666, "structure_is_from": "the Materials Project"}], "energy_above_that_mixture_meV_per_atom": 5}, "structure": {"cell": {"a": 9.261, "c": 24.262}, "sites": [["K", "3a", 0, 0, 0], ["K", "9e", 0.5, 0, 0], ["La", "9d", 0.5, 0, 0.5], ["Y", "3b", 0, 0, 0.5], ["Te", "6c", 0, 0, 0.2408], ["Te", "18h", 0.1616, 0.8384, 0.5723]], "relaxed_in": "r²SCAN+rVV10", "before_relaxation": {"source": "a calculated one from the Alexandria database", "space_group": "R-3m", "cell": {"a": 9.323, "c": 24.698}, "sites": [["K", "3a", 0, 0, 0], ["K", "9e", 0.5, 0, 0], ["La", "9d", 0.5, 0, 0.5], ["Y", "3b", 0, 0, 0.5], ["Te", "6c", 0, 0, 0.2392], ["Te", "18h", 0.1618, 0.8382, 0.571]]}}, "notes_on_the_results": {"notes": ["Through its 6 Te, La shares edges with 4 La and 2 Y. Through its 6 Te, Y shares edges with 6 La. That count leaves out K.", "No moments survive from a start with parallel spins.", "Whether the band gap is direct is left open, since the calculated cell is nearly 4 copies of a smaller one, whose bands it folds together."], "on_the_method": {"known_error": "On compounds with a large volume per atom in our tests, it missed measured formation enthalpies by 0.06 eV per atom and volumes by 1.7% on average. Its competing phases and elements may have used any of our builds. Put on one zero, their energies agreed within 0.13 meV per atom in nine of ten, but about one magnetic run in fifty ended in another state."}}, "run_times": {"relaxation_and_ground_state": ["The learned potential PET-MAD, first guess at the structure, which DFT may not use (16 atoms): 13 s on 4 vCPUs (AMD EPYC).", "r²SCAN+rVV10 single point, 2 runs (16 atoms, 16 k-points): 14 s and 25 s (spin-polarised) on 4 vCPUs (Intel Xeon).", "r²SCAN+rVV10 relaxation, 2 runs (16 atoms): 12 s (4×4×4 k-mesh, 2 steps) and 28 s (16 k-points, 5 steps) on 16 vCPUs (Intel Xeon).", "r²SCAN+rVV10 single point with band energies (16 atoms, 16 k-points, bands at 26 k-points): 15 s on 16 vCPUs (Intel Xeon).", "r²SCAN+rVV10 single point with band energies (16 atoms, 16 k-points, bands at 3 k-points): 20 s on 4 vCPUs (Intel Xeon).", "r²SCAN+rVV10+SOC single point with band energies, 2 runs (16 atoms, 16 k-points): 26 s (with a search for the band edges over many further k-points) and 30 s (bands at 9 k-points) on 16 vCPUs.", "Together these used 34 vCPU-minutes."]}}